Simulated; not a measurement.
{"formula": "BaPtZn2", "space_group": "Cmcm", "property": "electric field gradients and quadrupole couplings", "method": {"name": "r²SCAN", "program": "dft", "known_error": "These runs use's own PAW data, which differ from the ground state's."}, "notes": ["The gradients are for atoms at rest. Vzz is the tensor's principal value of largest size. A coupling is the size of eQVzz/h, for the isotope's tabulated quadrupole moment Q (Stone, IAEA, INDC(NDS)-0833, 2021).", "Spin–orbit coupling is left out, which can move the gradients at and beside Pt. In our tests it moved some heavy elements' by next to nothing, and Bi's in Bi₂Se₃ by over half.", "We haven't compared a gradient at Pt with measurement, so the known error doesn't cover it."], "caution": "Some of these results are doubtful; see the notes after them.", "structure": {"cell": {"a": 4.223, "b": 11.64, "c": 7.611}, "sites": [["Ba", "4c", 0, 0.0495, 0.25], ["Pt", "4c", 0, 0.7804, 0.25], ["Zn", "8f", 0, 0.3152, 0.061]], "relaxed_in": "r²SCAN", "starting_structure": "a calculated one, made by putting other elements into a structure from the Materials Project or the Crystallography Open Database and relaxing it with the learned potential PET-OMat"}, "values": {"sites": {"Ba": {"Vzz_1e21_V_per_m2": -11.0, "asymmetry": 0.82, "isotope": "137Ba", "quadrupole_coupling_size_MHz": 62.8, "highest_NQR_line_MHz": 34.7}, "Pt": {"Vzz_1e21_V_per_m2": 24.1, "asymmetry": 0.48, "Vzz_axis": "along b"}, "Zn": {"Vzz_1e21_V_per_m2": 6.64, "asymmetry": 0.19, "isotope": "67Zn", "quadrupole_coupling_size_MHz": 19.6, "highest_NQR_line_MHz": 5.83}}}, "ground_state": {"method": "r²SCAN", "program": "dft", "energy_above_hull_meV_per_atom": 0, "magnetic_order": "none"}, "notes_on_the_results": {"notes": ["By Löwdin's projections in the DFT code, Pt's d orbitals hold 9.33 electrons, and dxy + dx²−y² − (dxz + dyz)/2 − dz² is −0.01, with z along the axis of Vzz. These counts move charge from anions to cations, so they compare only between sites with like neighbours, and to about 0.03 electron. A positive imbalance makes Vzz more positive, but uneven p orbitals, which aren't counted, often outweigh it.", "The gradient at Pt is what is left of large parts that cancel.", "At Ba and Zn, a coarser mesh of k-points may change the gradient by up to a quarter, or by 0.04 × 10²¹ V/m² where it is small.", "Where the asymmetry is near 1, Vzz's sign and axis say little."]}, "run_times": {"this_property": ["r²SCAN single point with electric field gradients (8 atoms, 2,058 k-points): 70 s on 4 vCPUs (Intel Xeon).", "r²SCAN single point with electric field gradients on a coarser k-mesh as a check (8 atoms, 960 k-points): 52 s on 4 vCPUs (Intel Xeon).", "r²SCAN single point (8 atoms, 540 k-points): 37 s on 4 vCPUs (AMD EPYC).", "Together these used 11 vCPU-minutes."]}}